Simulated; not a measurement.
{"formula": "NbGe", "space_group": "P2_13", "property": "shifts of the vibrations at Γ with pressure", "method": {"name": "harmonic modes at Γ, from force constants by perturbation theory in r²SCAN, in cells with 2% less and more volume, with the shape and atoms relaxed", "program": "The DFT code, with our own scripts for the modes and their slopes", "known_error": "In our only test on a metal, Sb, the slope was nearly twice the measured one, while in 14 insulators without moments, half of 62 measured slopes, all under 10 cm⁻¹ per GPa, were met within 0.4."}, "notes": ["A Grüneisen parameter is −d ln ν/d ln V, and a slope is that times the frequency over the bulk modulus, both at zero pressure and 0 K.", "In our tests, two codes' Grüneisen parameters differed by up to 0.15 for lines above 170 cm⁻¹, and mostly by up to 0.4 for those from 90 to 150, and none under 90 was compared. For a line near 90 cm⁻¹ that pressure softens fast, they were −5.9 and −4.4.", "In our tests on 20 non-magnetic metals in r²SCAN, 1.5 times the k-points along each axis changed the highest line's Grüneisen parameter by 3% or less in 18, and by 10 and 14% in the other two.", "The k-points can move a metal's low modes far: in our tests a denser mesh raised one by half in one metal, and made a large imaginary one real in another."], "caution": "Some of these results are doubtful; see the notes after them.", "values": {"highest_mode_slope_cm-1_per_GPa": 2.8, "highest_mode_gruneisen_parameter": 1.63, "least_gruneisen_parameter_of_modes_from_50_cm-1": 1.0, "modes": [{"frequency_cm-1": 109, "symmetry": "E", "allowed_in": "Raman", "gruneisen_parameter": 1.0, "slope_cm-1_per_GPa": 0.6, "kinetic_energy_and_motion": "Ge 66%, Nb 34%"}, {"frequency_cm-1": 120, "symmetry": "T", "allowed_in": "Raman and infrared", "gruneisen_parameter": 1.3, "slope_cm-1_per_GPa": 0.9, "kinetic_energy_and_motion": "Nb 51%, Ge 49%"}, {"frequency_cm-1": 141, "symmetry": "T", "allowed_in": "Raman and infrared", "gruneisen_parameter": 1.1, "slope_cm-1_per_GPa": 0.9, "kinetic_energy_and_motion": "Ge 65%, Nb 35%"}, {"frequency_cm-1": 194, "symmetry": "T", "allowed_in": "Raman and infrared", "gruneisen_parameter": 2.26, "slope_cm-1_per_GPa": 2.6, "kinetic_energy_and_motion": "Nb 53%, Ge 47%; stretches Nb–Ge"}, {"frequency_cm-1": 210, "symmetry": "E", "allowed_in": "Raman", "gruneisen_parameter": 1.96, "slope_cm-1_per_GPa": 2.4, "kinetic_energy_and_motion": "Nb 66%, Ge 34%; stretches Nb–Ge"}, {"frequency_cm-1": 217, "symmetry": "A", "allowed_in": "Raman", "gruneisen_parameter": 1.32, "slope_cm-1_per_GPa": 1.7, "kinetic_energy_and_motion": "Nb 100%"}, {"frequency_cm-1": 221, "symmetry": "T", "allowed_in": "Raman and infrared", "gruneisen_parameter": 2.21, "slope_cm-1_per_GPa": 2.9, "kinetic_energy_and_motion": "Nb 68%, Ge 32%; stretches Nb–Ge"}, {"frequency_cm-1": 228, "symmetry": "A", "allowed_in": "Raman", "gruneisen_parameter": 1.54, "slope_cm-1_per_GPa": 2.1, "kinetic_energy_and_motion": "Ge 100%; stretches Nb–Ge"}, {"frequency_cm-1": 289, "symmetry": "T", "allowed_in": "Raman and infrared", "gruneisen_parameter": 1.63, "slope_cm-1_per_GPa": 2.8, "kinetic_energy_and_motion": "Ge 63%, Nb 37%; stretches Nb–Ge"}], "bulk_modulus_GPa": 170}, "structure": {"cell": {"a": 5.136}, "sites": [["Nb", "4a", 0.111, 0.111, 0.111], ["Ge", "4a", 0.4033, 0.4033, 0.4033]], "relaxed_in": "r²SCAN", "starting_structure": "a calculated one from the Alexandria database"}, "ground_state": {"method": "r²SCAN", "program": "dft", "energy_above_hull_meV_per_atom": 69, "magnetic_order": "none"}, "notes_on_the_results": {"notes": ["If it's really a metal, free electrons largely hide the infrared lines.", "A separate calculation of its harmonic spectrum, by frozen waves, found no imaginary mode at its own wavevectors."]}, "run_times": {"this_property": ["r²SCAN relaxation in a fixed cell, 3 runs (8 atoms, 686 k-points): from 9 s (1 step) to 14 s (3 steps) on 16 vCPUs (Intel Xeon), summing to 34 s.", "r²SCAN DFPT Γ-point phonons with their ground state, 3 runs (8 atoms, 686 k-points): 5.0 to 8.3 min each on 16 vCPUs (Intel Xeon), summing to 21 min.", "Together these used 5.7 vCPU-hours."]}}